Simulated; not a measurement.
{"formula": "EuRuO4", "space_group": "Pbcn", "property": "relaxed structure and formation energy", "method": {"name": "r²SCAN", "program": "dft", "known_error": "On oxides and halides in our tests, it missed measured formation enthalpies by 0.07 eV per atom and volumes by 1% on average. Its competing phases and elements may have used any of our builds. Put on one zero, their energies agreed within 0.13 meV per atom in nine of ten, but about one magnetic run in fifty ended in another state."}, "notes": ["A learned potential took the relaxation's first steps, and DFT finished it. No distortion of lower symmetry was looked for, except any that an order of spins or orbitals brings, so the crystal may be unstable against one.", "The hull is built from a list of measured and predicted phases of these elements, in the same method. Most of those were relaxed by a learned potential and then loosely by DFT, which in a few left the potential's cell as it was.", "In our tests the cohesive energies of 22 transition metals missed by 0.4 eV per atom on average, and a compound carries its elements' errors in proportion.", "A label such as O1 counts that element's sites, in the structure's order.", "The formation energy is relative to distorted bcc Eu (antiferromagnetic in r²SCAN), hcp Ru and O₂ molecules.", "Our list of phases has no other structure of this formula, so none was compared.", "r²SCAN puts Eu's filled 4f levels too high, which narrows the gap of a compound of divalent Eu or closes it, and its volume can be 5% too small. It also binds trivalent Eu too weakly, by about 0.6 eV for each Eu atom beyond its usual error, in our test against measurement.", "Beside the open 4f shell of trivalent Ce, Eu or Yb, the gap in r²SCAN usually opens at the 4f levels, and was 4 to 8 times too narrow in our tests on five oxides.", "The calculation leaves out spin–orbit coupling, which is strong on Ru, and can change or remove the moments, and with them the order and any gap.", "r²SCAN can choose the wrong magnetic order, or give one to a crystal that really has none."], "caution": "Some of these results are doubtful; see the notes after them.", "structure": {"cell": {"a": 5.184, "b": 12.388, "c": 5.055}, "sites": [["Eu", "4c", 0, 0.1645, 0.25], ["Ru", "4c", 0, 0.4293, 0.25], ["O", "8d", 0.2046, 0.4548, 0.564], ["O", "8d", 0.218, 0.3216, 0.1132]], "relaxed_in": "r²SCAN", "before_relaxation": {"source": "a guess, made by putting other elements into another crystal's structure, and relaxing or resizing it with learned potentials", "space_group": "Pbcn", "cell": {"a": 5.223, "b": 12.392, "c": 5.052}, "sites": [["Eu", "4c", 0, 0.1638, 0.25], ["Ru", "4c", 0, 0.4296, 0.25], ["O", "8d", 0.2058, 0.4537, 0.5653], ["O", "8d", 0.214, 0.3224, 0.1089]]}}, "values": {"formation_energy_eV_per_atom": -2.014, "energy_above_hull_meV_per_atom": 0, "cohesive_energy_eV_per_atom": 5.32, "band_gap_eV": 0.32, "gap_is_direct": false, "least_direct_gap_eV": 0.35, "density_g_per_cm3": 6.49, "volume_Å3_per_atom": 13.52, "magnetic_order": "antiferromagnetic", "kind_of_order_is_decided_in_this_method": true, "net_moment_μB_per_formula_unit": 0.0, "dimensions_of_bonding": 3, "is_polar": false, "nearest_neighbours_Å": {"Ru–O": 1.88, "Eu–O": 2.33}, "neighbours": {"Eu": "6 O (2 at 2.33, 2 at 2.35 and 2 at 2.36 Å) [EuO₆ octahedron, angles 68 to 101°]", "Ru": "6 O (2 at 1.88, 2 at 1.93 and 2 at 2.02 Å) [RuO₆ octahedron, angles 78 to 98°]", "O1": "2 Ru at 1.93 and 2.02 Å (102° apart) and 1 Eu at 2.33 Å", "O2": "1 Ru at 1.88 Å and 2 Eu at 2.35 and 2.36 Å"}, "shortest_distances_of_other_pairs_Å": {"Ru–Ru": 3.08, "Eu–Ru": 3.28}, "lowest_mixture_of_other_formulas": [{"formula": "EuRu2O6", "space_group": "Pnma", "share_of_atoms": 0.6, "formation_energy_eV_per_atom": -1.739, "structure_is_by_analogy": true}, {"formula": "Eu3RuO7", "space_group": "Cmcm", "share_of_atoms": 0.367, "formation_energy_eV_per_atom": -2.577, "structure_is_from": "the Materials Project"}, {"formula": "O2", "space_group": "C2/m", "share_of_atoms": 0.033, "formation_energy_eV_per_atom": -0.028, "structure_is_from": "the Materials Project"}], "energy_above_that_mixture_meV_per_atom": -25}, "notes_on_the_results": {"notes": ["Through its 6 O, Eu shares an edge with 1 Ru, and corners with 4 Eu (Eu–O–Eu 126°) and 6 Ru. Through its 6 O, Ru shares edges with 1 Eu and 2 Ru, and corners with 6 Eu.", "The relaxed crystal is itself among the listed phases, one built by analogy with a form of CaRuO₄.", "Its Eu has a moment of about 6 μB, which marks it as trivalent, or nearly so. The real trivalent ion has no moment in its ground state, since its orbital moment, which is left out here, cancels its spin. r²SCAN also puts its one empty majority-spin 4f level at or just above the Fermi level, which closes any real gap or makes it far too narrow.", "The band gap is indirect, from the zone-boundary point k = (0, 0, 0.5) to a point near k = (0.44, 0.5, 0.1). The least direct gap lies at a point near k = (0.45, 0, 0.04). Here k is in the reciprocal axes of the conventional cell."]}, "run_times": {"relaxation_and_ground_state": ["The learned potential PET-OMat, first guess at the structure, which DFT may not use (24 atoms): 13 s on 4 vCPUs (AMD EPYC).", "r²SCAN single point (24 atoms, 32 k-points, spin-polarised): 44 s on 4 vCPUs (Intel Xeon).", "r²SCAN single point, 60 runs (spin-polarised): from 14 s to 89 s (both of those: 24 atoms, 80 k-points, light settings) on 16 vCPUs, summing to 37 min.", "r²SCAN relaxation, 3 runs (24 atoms, spin-polarised): from 67 s (60 k-points, 6 steps) to 90 s (120 k-points, 7 steps) on 16 vCPUs (Intel Xeon), summing to 3.9 min.", "r²SCAN single point with band energies, 4 runs (24 atoms, 150 k-points, spin-polarised): from 40 s (bands at 28 k-points) to 3.2 min (bands at 104 k-points) on 16 vCPUs, summing to 6.0 min.", "Together these used 13 vCPU-hours."]}}